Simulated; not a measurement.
{"formula": "FrAs2", "space_group": "C2/m", "property": "electric field gradients and quadrupole couplings", "method": {"name": "r²SCAN+rVV10", "program": "dft", "known_error": "In our tests on 74 crystals, 83 quadrupole couplings of various elements lay typically 10% from the measured ones, and within 25% four times in five, though small ones can be far off."}, "notes": ["The gradients are for atoms at rest. Vzz is the tensor's principal value of largest size. A coupling is the size of eQVzz/h, for the isotope's tabulated quadrupole moment Q (Stone, IAEA, INDC(NDS)-0833, 2021). A site's number counts its element's sites in the structure's order.", "We haven't compared a gradient at Fr with measurement, so the known error doesn't cover it.", "The values leave out spin–orbit coupling.", "The remaining notes are on the crystal's structure and ground state.", "Nearly all the compounds of Fr from which the hull is built are copies of like elements' compounds, so a missing competing phase is likelier than usual."], "caution": "Some of these results are doubtful; see the notes after them.", "values": {"sites": {"Fr": {"Vzz_1e21_V_per_m2": -21.0, "asymmetry": 0.84}, "As1": {"Vzz_1e21_V_per_m2": -14.5, "asymmetry": 0.05, "Vzz_axis": "at 61° to its shortest bond (to As)", "isotope": "75As", "quadrupole_coupling_size_MHz": 109, "highest_NQR_line_MHz": 54.4}, "As2": {"Vzz_1e21_V_per_m2": -32.5, "asymmetry": 0.44, "Vzz_axis": "at 89° to its shortest bond (to As)", "isotope": "75As", "quadrupole_coupling_size_MHz": 244, "highest_NQR_line_MHz": 126}}}, "structure": {"cell": {"a": 14.16, "b": 3.746, "c": 8.238, "beta": 108.1}, "sites": [["Fr", "4i", 0.1657, 0, 0.2023], ["As", "4i", 0.0834, 0, 0.6076], ["As", "4i", 0.4373, 0, 0.2112]], "relaxed_in": "r²SCAN+rVV10", "starting_structure": "a guess, made by putting other elements into another crystal's structure, with its cell estimated from like compounds, by learned potentials and a fit to DFT's volumes"}, "ground_state": {"method": "r²SCAN+rVV10", "program": "dft", "energy_above_hull_meV_per_atom": 37, "magnetic_order": "none"}, "notes_on_the_results": {"notes": ["By Löwdin's projections, As1's p orbital along the axis of Vzz holds 1.34 electrons, and the two across it 0.99 each on average; As2's p orbital along the axis of Vzz holds 1.72 electrons, and the two across it 1.04 each on average. These counts move charge from anions to cations, so they compare only between sites with like neighbours, and to about 0.03 electron. In our tests such counts followed large changes of a gradient, but not always those of about 10%.", "Where the asymmetry is near 1, Vzz's sign and axis say little.", "The remaining notes are on the crystal's structure and ground state.", "At its size, the gap in r²SCAN+rVV10 is typically 20 to 40% too narrow, by our tests, and can be under half the real one."]}, "run_times": {"this_property": ["r²SCAN+rVV10 single point with electric field gradients (6 atoms, 200 k-points): 39 s on 4 vCPUs (Intel Xeon).", "r²SCAN+rVV10 single point (6 atoms, 200 k-points): 52 s on 4 vCPUs (Intel Xeon).", "Together these used 6.1 vCPU-minutes."]}}